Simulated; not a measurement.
{"formula": "Li3Cd2IrO6", "space_group": "C2/m", "property": "electric field gradients and quadrupole couplings", "method": {"name": "r²SCAN", "program": "dft", "known_error": "These runs use the DFT code's usual PAW data, as the ground state did."}, "notes": ["The gradients are for atoms at rest. Vzz is the tensor's principal value of largest size. A coupling is the size of eQVzz/h, for the isotope's tabulated quadrupole moment Q (Stone, IAEA, INDC(NDS)-0833, 2021). A site's number counts its element's sites in the structure's order.", "Spin–orbit coupling is left out, which can move the gradients at and beside Ir. In our tests it moved some heavy elements' by next to nothing, and Bi's in Bi₂Se₃ by over half.", "The gradients are those of the magnetic state, whose order, uneven filling of the orbitals or slight distortion can give a site a gradient or an asymmetry that the structure's symmetry forbids. Where it makes a site's atoms differ, the largest is given. An NQR line leaves out the hyperfine field of that order, which would split it.", "The gradient at Ir depends on how its open d shell is filled, which spin–orbit coupling, left out here, can change. In our tests on four salts of Fe with nearly degenerate d orbitals, the splittings were mostly 1.6 to 3 times too large.", "The remaining notes are on the crystal's structure and ground state.", "The ground state's two gaps alone don't show whether spin–orbit coupling has inverted the bands.", "Without a U, r²SCAN can turn an insulating oxide or halide with moments into a metal.", "The magnetic orders were compared without spin–orbit coupling, which is strong on Ir, and can change which is lowest.", "r²SCAN can give a metal moments that are too large, or that the real one lacks, and can choose the wrong order."], "caution": "Some of these results are doubtful; see the notes after them.", "structure": {"cell": {"a": 5.484, "b": 9.925, "c": 5.131, "beta": 109.01}, "sites": [["Li", "2a", 0, 0, 0], ["Li", "4g", 0, 0.3698, 0], ["Cd", "4h", 0, 0.1715, 0.5], ["Ir", "2d", 0, 0.5, 0.5], ["O", "4i", 0.2727, 0, 0.7319], ["O", "8j", 0.215, 0.3594, 0.7406]], "relaxed_in": "r²SCAN", "starting_structure": "a calculated one, made by putting other elements into a structure from the Materials Project or the Crystallography Open Database and relaxing it with the learned potential PET-OMat"}, "values": {"sites": {"Li1": {"Vzz_1e21_V_per_m2": 0.14, "asymmetry": 0.38, "isotope": "7Li", "quadrupole_coupling_size_MHz": 0.134, "highest_NQR_line_MHz": 0.068}, "Li2": {"Vzz_1e21_V_per_m2": -0.14, "asymmetry": 0.45, "isotope": "7Li", "quadrupole_coupling_size_MHz": 0.137, "highest_NQR_line_MHz": 0.071}, "Cd": {"Vzz_1e21_V_per_m2": 5.32, "asymmetry": 0.21}, "Ir": {"Vzz_1e21_V_per_m2": 5.62, "asymmetry": 0.44, "Vzz_axis": "at 47° to its shortest bond (to O)", "isotope": "191Ir", "quadrupole_coupling_size_MHz": 111, "highest_NQR_line_MHz": 57.2}, "O1": {"Vzz_1e21_V_per_m2": 6.44, "asymmetry": 0.24, "isotope": "17O", "quadrupole_coupling_size_MHz": 3.99, "highest_NQR_line_MHz": 1.18}, "O2": {"Vzz_1e21_V_per_m2": 6.05, "asymmetry": 0.06, "isotope": "17O", "quadrupole_coupling_size_MHz": 3.74, "highest_NQR_line_MHz": 1.12}}}, "ground_state": {"method": "r²SCAN", "program": "dft", "energy_above_hull_meV_per_atom": 70, "magnetic_order": "antiferromagnetic", "kind_of_order_is_decided_in_this_method": false}, "notes_on_the_results": {"notes": ["At Ir, a coarser mesh of k-points changes the gradient by 13%.", "By Löwdin's projections in the DFT code, Ir's d orbitals hold 6.79 electrons, and dxy + dx²−y² − (dxz + dyz)/2 − dz² is +0.08, with z along the axis of Vzz. These counts move charge from anions to cations, so they compare only between sites with like neighbours, and to about 0.03 electron. A positive imbalance makes Vzz more positive, but uneven p orbitals, which aren't counted, often outweigh it.", "The gradient at Ir is less sure than the known error says.", "At Li1, Li2, Cd, O1 and O2, a coarser mesh of k-points may change the gradient by up to a quarter, or by 0.04 × 10²¹ V/m² where it is small.", "The remaining notes are on the crystal's structure and ground state.", "The magnetic order is undecided, since the lowest states are too close to rank with confidence.", "By the formula's charges, its Ir has four 5d electrons, and in an octahedron spin–orbit coupling usually leaves such an ion with no moment (J = 0). So the real crystal may well have no moments on Ir, and no order of them. In our tests K₂OsBr₆ and Ba₂YIrO₆ kept their moments even with the coupling, though both are really non-magnetic (Warzanowski et al., doi:10.1103/PhysRevB.108.125120, 2023; and Hammerath et al., arXiv:1707.06027, 2017)."]}, "run_times": {"this_property": ["r²SCAN single point with electric field gradients (24 atoms, 768 k-points, spin-polarised): 2.8 min on 16 vCPUs (Intel Xeon).", "r²SCAN single point with electric field gradients on a coarser k-mesh as a check (24 atoms, 405 k-points, spin-polarised): 70 s on 16 vCPUs (Intel Xeon).", "r²SCAN single point (24 atoms, 384 k-points, spin-polarised): 2.3 min on 16 vCPUs (Intel Xeon).", "Together these used 1.7 vCPU-hours."]}}